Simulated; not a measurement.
{"formula": "Yb5Ge3", "space_group": "P6_3/mcm", "property": "a calculation that gave no result", "of": {"calculation": "small strains"}, "method": {"name": "small strains, for the crystal as relaxed in r²SCAN", "program": "The DFT code for the ground state"}, "notes": ["The remaining notes are on the crystal's structure and ground state.", "A real form can lie above another if it is made at high pressure or temperature. DFT can also misrank two forms, as r²SCAN puts rutile above anatase, and hcp Co above bcc.", "r²SCAN binds trivalent Yb too weakly, by about 0.6 eV for each Yb atom beyond its usual error, and divalent YbCl₂ by 0.4, in our tests against measurement. It also puts Yb's filled 4f levels too high, which narrows the gap of a compound of divalent Yb or closes it."], "caution": "The crystal's structure or ground state is in some doubt; see the notes after the results.", "structure": {"cell": {"a": 8.557, "c": 6.514}, "sites": [["Yb", "4d", "1/3", "2/3", 0], ["Yb", "6g", 0.2739, 0, 0.25], ["Ge", "6g", 0.622, 0, 0.25]], "relaxed_in": "r²SCAN", "starting_structure": "a measured one from the Crystallography Open Database"}, "ground_state": {"method": "r²SCAN", "program": "dft", "energy_above_hull_meV_per_atom": 17, "magnetic_order": "ferrimagnetic", "kind_of_order_is_decided_in_this_method": false}, "notes_on_the_results": {"notes": ["A strained cell's electrons did not reach self-consistency.", "The remaining notes are on the crystal's structure and ground state.", "The crystal lies 17 meV per atom above another structure of this formula, one built by analogy with a form of Yb₅Sn₃, in space group I4/mcm.", "The magnetic order is undecided, since the lowest states are too close to rank with confidence. DFT often gives a metal weak moments that the real one lacks, so this one's may not be real.", "Spin–orbit coupling takes the ground state's density of states at the Fermi level from 2.69 to 4.58 per eV per atom. So large a change may come from a sharp peak, and is then unreliable.", "Spin–orbit coupling takes the ground state's largest spin moment from 0.32 to 0.21 μB."]}, "run_times": {"this_calculation": ["r²SCAN relaxation in a fixed cell for the elastic constants, with its SCF unconverged, 7 runs (16 atoms, 441 k-points, spin-polarised): 33 to 59 min each on 16 vCPUs (Intel Xeon), summing to 5.1 h."]}}